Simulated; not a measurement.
{"formula": "TiNiRhAl", "space_group": "F-43m", "property": "Bader charges", "method": {"name": "r²SCAN, with Bader's analysis of the density", "program": "our DFT code", "known_error": "In our tests on over 100 crystals, our DFT code's and VASP's mean charges of an element differed by 0.01 e in the median, and by about 0.3 e at most, in perchlorates, where our DFT code's match a calculation with all the electrons."}, "notes": ["A Bader charge is not an oxidation state: in a salt it's usually smaller, and in an alloy it also counts how the atoms share the space.", "Our own script averages the atoms' charges, and gives any maximum of the density on a bond between two like atoms of a non-metal or metalloid to those atoms.", "The remaining notes are on the crystal's structure and ground state.", "r²SCAN can choose the wrong magnetic order, or give one to a crystal that really has none."], "caution": "The crystal's structure or ground state is in some doubt; see the notes after the results.", "structure": {"cell": {"a": 5.981}, "sites": [["Ti", "4a", 0, 0, 0], ["Ni", "4c", 0.25, 0.25, 0.25], ["Rh", "4d", 0.75, 0.75, 0.75], ["Al", "4b", 0.5, 0.5, 0.5]], "relaxed_in": "r²SCAN", "starting_structure": "a calculated one from the Open Quantum Materials Database"}, "values": {"mean_charges_e": {"Ti": 1.47, "Ni": -0.94, "Rh": -2.24, "Al": 1.71}, "mean_basin_volumes_Å3": {"Ti": 9.2, "Ni": 15.2, "Rh": 22.4, "Al": 6.7}}, "ground_state": {"method": "r²SCAN", "program": "our DFT code", "energy_above_hull_meV_per_atom": 33, "magnetic_order": "antiferromagnetic"}, "notes_on_the_results": {"notes": ["The remaining notes are on the crystal's structure and ground state.", "Calculated moments can open a gap as narrow as this crystal's in one that is really a metal, as r²SCAN's do in TaSe₂, though a real gap may also be wider."]}, "run_times": {"this_property": ["Our DFT code, r²SCAN single point with Bader charges (8 atoms, 2,048 k-points, spin-polarised): 46 s on 16 vCPUs (AMD EPYC)."]}}